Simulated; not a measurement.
{"property": "capture of carriers at a defect's level", "host": "wurtzite GaN", "formula": "GaN", "space_group": "P6_3mc", "defect": "As on a site of N next to Ca on a site of Ga", "symbol": "As_N–Ca_Ga", "level": "(+2/+1)", "method": "Every value is calculated by DFT, and not measured, in our plane-wave PAW DFT code. Each is under its method's name: the screened hybrid HSE06; DD-r²SCAN, which is r²SCAN with a share of 1/ε∞ = 0.184 of unscreened exact exchange; the middle-range hybrid HISS; or plain r²SCAN, whose gap is too narrow. The cell has 156 sites, on r²SCAN's lattice, with one mean-value k-point and smooth cutoffs centred on 480 eV (HSE06 and HISS) and 510 eV (DD-r²SCAN and r²SCAN). Each charge's start came from a search of many sites, shapes and spins in r²SCAN and HSE06, on an earlier build. HSE06 relaxed those starts. To find two states that a downhill path joins, one charge's structure is then given the other charge and relaxed. Each method relaxed both states at those spins, and followed each along the line through the minima, with closed shells kept unpolarised. Lower electronic states were searched for at both minima's structures, and not at the other points. The points take a looser SCF tolerance than the default, which moved a test's energy by under 0.2 meV. Where the carrier leaves its orbital on the defect, the difference of the two curves is extended as a straight line. Levels have Kumagai and Oba's correction (Phys. Rev. B 89, 195205), and count from that method's own band edges. The ions beyond the cell are added, as a second vibration that a point charge displaces, to the relaxation energies, Huang–Rhys factors, light, barriers and cross-sections. Cross-sections follow Alkauskas, Yan and Van de Walle (Phys. Rev. B 90, 075202), on each method's anharmonic curves. All take HSE06's electron–phonon coupling with the bands within 26 meV of the edge, uncorrected for the cell's charge, and a point charge's Sommerfeld factor at HSE06's harmonic mean mass. That analysis is by our own code. There is no spin–orbit coupling, dispersion term, vibrational entropy or narrowing of the gap by vibrations.", "lab_check": {"result": "This kind missed most of the marks that were set before it was compared with measurements. Only its levels passed. The figures are HSE06's, mostly for Si, Ge and GaN, and no gate oxide or silicon nitride was checked.", "levels": "Passed in HSE06 and DD-r²SCAN, and missed in the other two. 55 of 57 were found, and missed by 0.13 eV on average (10% of the gap), and by up to 0.67. DD-r²SCAN's missed by 0.13, HISS's by 0.18 and r²SCAN's by 0.28. Differences within a host missed by 0.14 eV, which is 90% of their mean size, though those over 0.2 eV had the right sign in 93% of pairs. The only three in oxides (Ga₂O₃ and ZnO) were all about 0.4 eV too shallow (34 to 71% of their depth). HSE06's gaps of GaN and AlN are 8% too narrow, and the other hybrids' 5 to 16% too wide. Oxides' gaps may be further off.", "relaxation_energies": "Missed. 20 were too large by 0.17 eV on average (53% of the measured mean), as an offset and not a factor, and the other hybrids' were larger still. In GaN about 0.07 eV of that comes from how the measured ones are defined. Changes within a host were good to 28%, and those over 0.1 eV had the right sign in 96% of pairs. Ten phonon energies were 37% too low, largely as they leave out the ions beyond the cell.", "light": "Missed. All 16 energies were too low, by 0.45 eV on average (17%; DD-r²SCAN's missed by 12% and HISS's by 11%) and by up to 1.3 in ZnO, though changes over 0.2 eV within a host all had the right sign. Ten widths in GaN were within 11% on average, but their order was unreliable.", "cross_sections": "Missed badly. 30 of 44 got a value. The 16 that release under three times their relaxation energy were off by a median factor of 10, and by up to 10⁵. The other 14 were off by a median factor of about 6,000, and by up to 10¹⁰ or more, nearly all too low, as were all 7 at attractive centres.", "barriers": "Missed. The cross-sections' own had a value for only 11, which missed by 0.02 eV on average, or as much as their size. Of the 16 classical barriers on the curves, 8 were under 0.1 eV, and the rest were 0.12 to 2.3 eV. So a high barrier or a small cross-section here doesn't show that the real capture is slow."}, "known_error": "A random sample, of 69 levels of 25 defects, was repeated in HSE06 in a cell about twice as large, at one k-point. In gaps over 2 eV the levels moved by 0.3% of the gap on average, the relaxation energies by 1.5% of their mean and the barriers by 5% of theirs. In narrower gaps those were 1.3%, 7% and 27%, the last mostly in a few cases. Cross-sections typically moved under twofold, but at worst by over 10⁵ (in Ge). By the later, fuller set of those repeats, about one in nine distances between the minima, and one in seven Huang–Rhys factors, moved by 10% or more. Searching 26 crossings in all coordinates changed their barriers by about 20% of their mean, and lowered 5 by over 0.1 eV. In a small cell, VASP's HSE06 repeated 172 sums of the two relaxation energies to 0.3% of their mean in the wider gaps, and to 0.5% in the narrower. In one more it ended in another electronic state, and was 55% higher. A barrier that rests on an extended curve is rough. Searching 61 defects again, with three times the random moves, found a lower state at 7 of their 183 stable charges (4%).", "definitions": "Q is the mass-weighted distance along the straight line from the higher charge's minimum (x = 0) to the lower's (x = 1). A charge's relaxation energy is its energy at the other's structure above its own minimum. Its phonon energy is from the cell's curvature along Q about that minimum, and its Huang–Rhys factor counts the phonons in its relaxation. A barrier on the curves is the least classical energy at which the two states meet, with the carrier at its band's edge. Tunnelling or a crossing off the line can make a real activation energy far lower, and a repulsive centre's field adds to it. Marcus's is (released − λ)²/4λ, for the mean relaxation energy λ, where the two are within twofold. A capture is inverted if it releases more than the final charge's relaxation energy. Light's energies are vertical ones, between the level and that band's edge. They're given where they lie in the gap and both charges keep the carrier on the defect, and don't show that it glows. A width is at half height, for a Gaussian. It takes one vibration along the line for all those in the cell, and so is narrower than they would give wherever soft and stiff ones both take part. A cross-section is for direct capture by many phonons alone, into one final structure, and is the coefficient over √(3kT/m), with the density-of-states mass. It leaves out capture through excited or hydrogen-like states, other vibrations, Auger capture and light, so a real one can be far larger. The carrier is taken to be in its band, though many oxides trap holes by themselves. A host's atom between the sites, with an empty site beside it, has sometimes just swung aside by about 1 Å, with its bonds whole. A small v is a vacancy.", "notes_with_values_in_HSE06_unless_they_name_another_method": ["Some of these results are doubtful; see the notes after them."], "band_gap_eV": {"HSE06": 3.21, "DD-r²SCAN": 3.69, "HISS": 4.06, "r²SCAN": 2.36}, "level_above_valence_band_eV": {"HSE06": 0.18, "DD-r²SCAN": 0.37, "HISS": 0.4, "r²SCAN": -0.26}, "distance_between_the_minima_u½Å": {"HSE06": 2.76, "DD-r²SCAN": 2.72, "HISS": 2.69, "r²SCAN": 2.49}, "longest_move_of_an_atom_Å": {"HSE06": 0.2, "DD-r²SCAN": 0.2, "HISS": 0.2, "r²SCAN": 0.18}, "part_of_each_relaxation_energy_from_ions_beyond_the_cell_eV": 0.14, "states": [{"charge": 2, "net_spin_μB": 1, "structure_in_HSE06": "One Ca lies on a 4-fold site of Ga, with 3 N at 2.21 to 2.24 Å and 1 As at 2.77 Å. One As lies between the sites, with 1 N at 1.94 Å and 3 Ga at 2.33 to 2.39 Å. A 4-fold site of N is empty, 1.74 Å from the Ca and 1.04 Å from the As. Those two atoms are 2.77 Å apart. Of the host's other atoms, these have drawn apart: Ga–N from 1.95 to 2.54 Å.", "relaxation_is_a_rough_one_from_an_extended_curve_in": "r²SCAN", "relaxation_energy_eV": {"HSE06": 0.6, "DD-r²SCAN": 0.61, "HISS": 0.7, "r²SCAN": 0.4}, "phonon_energy_meV": {"HSE06": 23, "DD-r²SCAN": 24, "HISS": 26, "r²SCAN": 21}, "Huang_Rhys_factor": {"HSE06": 21.0, "DD-r²SCAN": 21.0, "HISS": 23.0, "r²SCAN": 13.0}}, {"charge": 1, "net_spin_μB": 0, "structure_in_HSE06": "One Ca lies on a 4-fold site of Ga, with 3 N at 2.20 to 2.23 Å and 1 As at 2.67 Å. One As lies 0.86 Å from a 4-fold site of N, with 1 N at 2.00 Å, 3 Ga at 2.23 to 2.34 Å and 1 Ca at 2.67 Å. Those two atoms are 2.67 Å apart.", "relaxation_energy_eV": {"HSE06": 0.8, "DD-r²SCAN": 0.81, "HISS": 0.87, "r²SCAN": 0.66}, "phonon_energy_meV": {"HSE06": 27, "DD-r²SCAN": 28, "HISS": 29, "r²SCAN": 26}, "Huang_Rhys_factor": {"HSE06": 26.0, "DD-r²SCAN": 26.0, "HISS": 26.0, "r²SCAN": 21.0}}], "electron_capture": {"reaction": "As_N–Ca_Ga(+2) + e⁻ → As_N–Ca_Ga(+1)", "centre": "attractive", "energy_released_eV": {"HSE06": 3.03, "DD-r²SCAN": 3.32, "HISS": 3.65, "r²SCAN": 2.63}, "barrier_rests_on_an_extended_curve_in": "HSE06, DD-r²SCAN, HISS and r²SCAN", "Marcus's_barrier_eV": {"HSE06": 1.93, "DD-r²SCAN": 2.38, "HISS": "over 2.5", "r²SCAN": 2.09}, "emitted_light_eV": {"HSE06": 2.23, "DD-r²SCAN": 2.5, "HISS": 2.78, "r²SCAN": 1.97}, "its_width_at_0_K_eV": {"HSE06": 0.43, "DD-r²SCAN": 0.43, "HISS": 0.45, "r²SCAN": 0.4}, "doubts_on_the_cross_section": "In HSE06 the capture releases over three times its relaxation energy, where one vibration gives far too little, and other routes usually take over. An attractive centre often captures much faster through its hydrogen-like states.", "direct_multiphonon_cross_section_at_300_K_cm²": {"HSE06": "under 1e-24", "DD-r²SCAN": "under 1e-24", "HISS": "under 1e-24", "r²SCAN": "under 1e-24"}, "in_HSE06": {"coupling_eV_per_u½Å": 0.0049, "coupling_taken_at": "As_N–Ca_Ga(+1)", "Sommerfeld_factor_at_300_K": 15.0}}, "hole_capture": {"reaction": "As_N–Ca_Ga(+1) + h⁺ → As_N–Ca_Ga(+2)", "centre": "repulsive", "energy_released_eV": {"HSE06": 0.18, "DD-r²SCAN": 0.37, "HISS": 0.4, "r²SCAN": -0.26}, "barrier_on_the_curves_eV": {"HSE06": 0.09, "DD-r²SCAN": 0.03, "HISS": 0.04}, "Marcus's_barrier_eV": {"HSE06": 0.1, "DD-r²SCAN": 0.04, "HISS": 0.05, "r²SCAN": 0.29}, "absorbed_light_that_frees_the_carrier_eV": {"HSE06": 0.99, "DD-r²SCAN": 1.19, "HISS": 1.28, "r²SCAN": 0.4}, "direct_multiphonon_cross_section_at_300_K_cm²": {"HSE06": 2.3e-18, "DD-r²SCAN": 2.9e-17, "HISS": 1.9e-17, "r²SCAN": 9.1e-23}, "its_range_among_the_hybrids_in_decades": 1.1, "in_HSE06": {"coupling_eV_per_u½Å": 0.025, "coupling_taken_at": "As_N–Ca_Ga(+2)", "Sommerfeld_factor_at_300_K": 0.0056, "coefficient_at_300_K_cm³_per_s": 2.3e-11, "cross_section_cm²": {"150 K": 9.8e-20, "450 K": 9e-18}, "its_activation_energy_near_300_K_eV": 0.1}}, "agreement_between_methods": {"the_level_lies": {"in the gap's lower half": "HSE06, DD-r²SCAN and HISS", "outside the gap": "r²SCAN"}, "the_lower_barrier_on_the_curves_is": {"the hole's": "HSE06, DD-r²SCAN, HISS and r²SCAN"}, "the_electron's_capture_is": {"inverted": "HSE06, DD-r²SCAN, HISS and r²SCAN"}, "the_hole's_capture_is": {"not inverted": "HSE06, DD-r²SCAN, HISS and r²SCAN"}, "range_of_λ_among_the_hybrids_as_percent_of_its_mean": 11}, "atoms_in_HSE06": {"orbital_that_takes_the_carrier": "By Löwdin's projections at x = 0.5 and one k-point, which can make like atoms differ, it has 36% on As1 (mostly p), 17% on N5 (mostly p), 5% on Ga2 (mostly p), 5% on N7 (mostly p) and 5% on Ga1 (mostly p), and 8% on the half of the atoms that is furthest from the defect.", "bonds_and_near_distances_that_change_most_Å_from_+2_to_+1": ["As1–N5 2.56 → 2.84", "Ca1–As1 2.774 → 2.666", "Ga1–As1 2.327 → 2.230", "Ga4–N5 1.985 → 1.900", "Ga2–As1 2.387 → 2.323", "N1–As1 1.936 → 1.997", "Ga1–N1 2.028 → 2.086"], "columns": "atom | place at x = 0, in Å from the defect's middle | move to x = 1, in Å | moments at x = 0 and 1, in μB | Bader charges likewise", "nearest_atoms": ["Ca1 | -1.27 0.69 0.42 | -0.06 0.04 0.03 | 0.03 0.00 | 1.46 1.45", "As1 | 1.10 -0.54 -0.33 | -0.12 0.15 0.07 | 0.34 0.00 | -0.13 -0.43", "N1 | 3.01 -0.25 -0.18 | -0.03 -0.01 0.01 | 0.03 0.00 | -1.55 -1.55", "N2 | -3.18 -0.26 -0.16 | -0.02 -0.02 -0.01 | 0.00 0.00 | -1.73 -1.74", "N3 | -1.40 2.81 -0.16 | 0.01 0.02 -0.01 | 0.00 0.00 | -1.73 -1.73", "N4 | -1.39 0.75 2.65 | 0.00 0.00 0.02 | 0.00 0.00 | -1.73 -1.73", "Ga1 | 2.07 1.19 0.90 | -0.08 0.05 -0.01 | 0.06 0.00 | 1.49 1.47", "Ga2 | 0.14 -2.41 0.79 | 0.07 0.07 -0.09 | 0.06 0.00 | 1.51 1.50", "Ga3 | 0.22 -0.17 -2.52 | -0.01 0.02 0.06 | 0.01 0.00 | 1.55 1.53", "N5 | 1.78 -2.99 -0.10 | 0.03 -0.10 0.01 | 0.20 0.00 | -1.59 -1.67", "N6 | 0.17 -2.04 2.62 | 0.01 0.00 -0.03 | 0.01 0.00 | -1.67 -1.68", "N7 | 1.80 2.73 -0.09 | 0.04 0.07 0.00 | 0.05 0.00 | -1.64 -1.66", "Ga4 | 1.78 -4.86 0.56 | 0.02 -0.02 0.00 | 0.03 0.00 | 1.68 1.69"]}, "curves_in_HSE06": {"columns": "x | Q in u½Å | the cell's energy in eV above its own minimum, of As_N–Ca_Ga(+2) | of As_N–Ca_Ga(+1). Brackets mark a point that the curve leaves out, as one charge's electrons are changing their state there or before it, and a dash one that wasn't obtained.", "points": ["-2.25 | -6.20 | 2.570 | (5.641)", "-1.65 | -4.55 | 1.398 | (4.257)", "-1.09 | -2.99 | 0.604 | 2.761", "-0.53 | -1.47 | 0.145 | 1.528", "0.00 | 0.00 | 0.000 | 0.659", "0.25 | 0.69 | 0.031 | 0.373", "0.50 | 1.38 | 0.121 | 0.167", "0.75 | 2.07 | 0.268 | 0.042", "1.00 | 2.76 | 0.458 | 0.000", "1.46 | 4.02 | (0.745) | 0.142", "1.94 | 5.35 | – | 0.602", "2.43 | 6.70 | – | 1.402", "2.95 | 8.12 | – | 2.601"]}, "host_crystal": {"primitive_cell_Å": ["3.1839 0.0000 0.0000", "-1.5920 2.7574 0.0000", "0.0000 0.0000 5.1846"], "supercell_matrix": [[3, -1, 1], [-2, -3, 2], [1, -2, -2]], "nearest_image_Å": 12.6, "means_over_directions_in_r²SCAN": {"optical_permittivity": 5.43, "static_permittivity": 9.95, "mean_longitudinal_optical_phonon_meV": 91}, "masses_of_one_band_and_valley_in_HSE06": {"electron": {"density_of_states": 0.2, "harmonic_mean": 0.2}, "hole": {"density_of_states": 1.4, "harmonic_mean": 0.51}}}, "notes_on_the_results": {"notes_with_values_in_HSE06_unless_they_name_another_method": ["This As_N–Ca_Ga(+2) lies 0.35 eV above the lowest that was found at that charge, and so is metastable. The level between the two charges' lowest states is at 0.53 eV from the valence band's edge.", "In As_N–Ca_Ga(+2), As has left its site.", "In r²SCAN the search's lowest As_N–Ca_Ga(+1) had a net spin of 2 μB, but that method's values here are at HSE06's spin.", "In r²SCAN the level lies outside the gap, so one of the two charges would give up its carrier to a band."]}, "run_times": ["HSE06 relaxation and search for lower electronic states in our DFT code, 4 runs (156 atoms): 24 to 38 s each on one H100.", "HSE06 in our DFT code: both charges' relaxations, the points of both curves, and the searches for lower electronic states (156 atoms): 180 s on one H100.", "HSE06 relaxation of the perfect supercell, and band edges in the primitive cell, in our DFT code (156 atoms): 19 s on one H200.", "HSE06 electron–phonon couplings with the band edges in our DFT code (156 atoms): 126 s on one H100.", "DD-r²SCAN in our DFT code: both charges' relaxations, the points of both curves, and the searches for lower electronic states (156 atoms): 212 s on one H100.", "DD-r²SCAN relaxation of the perfect supercell, and band edges in the primitive cell, in our DFT code (156 atoms): 17 s on one H200.", "HISS in our DFT code: both charges' relaxations, the points of both curves, and the searches for lower electronic states (156 atoms): 249 s on one H100.", "HISS relaxation of the perfect supercell, and band edges in the primitive cell, in our DFT code (156 atoms): 28 s on one H200.", "r²SCAN in our DFT code: both charges' relaxations, the points of both curves, and the searches for lower electronic states (156 atoms): 816 s on 32 vCPUs (AMD EPYC 9755).", "r²SCAN relaxation of the perfect supercell, and band edges in the primitive cell, in our DFT code (156 atoms): 12 s on one H200."]}